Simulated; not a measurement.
{"formula": "SrZrSe3", "space_group": "Pnma", "property": "Seebeck coefficient against doping and temperature", "of": {"carriers": "electrons"}, "method": {"name": "Boltzmann equation at a constant relaxation time, on r²SCAN's bands with spin–orbit coupling and without rVV10", "program": "The DFT code and BoltzTraP2 26.3.1", "known_error": "In our tests on 18 doped crystals with gaps under 1 eV in r²SCAN, it missed 76 measured coefficients by 24 μV/K in the median, and nine in ten by under 100. Our checks add no k-points between the lines that a note describes, so a value can occasionally be off by several times what they show, above all where many bands cross near an edge, as in a supercell."}, "notes": ["The undoped values hang on the gap, and the coefficient above all on the assumption that electrons and holes have the same relaxation time. At 300 K they hold only for a perfect crystal, since a real one's defects can outnumber so few carriers.", "Each mass is that of one parabolic band with as many electrons and the same conductivity or Seebeck coefficient. Those are of the electrons alone, and count the undoped crystal's own among them.", "While one sign of carrier conducts, the coefficient depends on how the relaxation time changes with energy, and not on its length. The second set of values has scattering in proportion to the density of states, which in doped crystals missed measurements by more, nearly always falling short, and sometimes had the wrong sign.", "The highest power factor is sought among the dopings of 10¹⁷ to 10²¹ per cm³ that give the coefficient the carriers' own sign, and leave the Fermi level within 0.5 eV of the gap.", "Doping only moves the Fermi level in the static crystal's bands, which is crude at 10²¹ per cm³. Phonon drag and polarons are left out, and whether the crystal can be so doped or so heated isn't calculated."], "caution": "Some of these results are doubtful; see the notes after them.", "structure": {"cell": {"a": 8.955, "b": 3.968, "c": 14.495}, "sites": [["Sr", "4c", 0.0619, 0.25, 0.1782], ["Zr", "4c", 0.3293, 0.25, 0.9429], ["Se", "4c", 0.2082, 0.25, 0.7813], ["Se", "4c", 0.3398, 0.25, 0.5139], ["Se", "4c", 0.4815, 0.25, 0.108]], "relaxed_in": "r²SCAN+rVV10", "starting_structure": "a calculated one from the Materials Project"}, "values": {"net_doping_per_cm3": [1e+18, 1e+19, 1e+20, 1e+21], "seebeck_coefficient_microvolt_per_K": {"300 K": [-449, -255, -95, -19], "600 K": [-178, -334, -163, -39], "900 K": [-17, -194, -206, -61]}, "seebeck_coefficient_with_scattering_by_density_of_states_microvolt_per_K": {"300 K": [-400, -209, -57, -10], "600 K": [-52, -271, -109, -21], "900 K": [46, -105, -146, -30]}, "seebeck_coefficient_by_axis_microvolt_per_K": {"a": {"300 K": [-448, -255, -95, -3], "600 K": [19, -320, -162, -14], "900 K": [146, -53, -196, -33]}, "b": {"300 K": [-450, -256, -97, -26], "600 K": [-285, -342, -169, -49], "900 K": [-125, -263, -217, -72]}, "c": {"300 K": [-443, -249, -84, 47], "600 K": [-193, -311, -131, 66], "900 K": [-35, -180, -155, 56]}}, "conductivity_over_relaxation_time_1e18_per_ohm_m_s": {"300 K": [0.048, 0.48, 4.5, 29], "600 K": [0.1, 0.45, 4.2, 27], "900 K": [0.55, 0.67, 3.8, 26]}, "conductivity_over_relaxation_time_by_axis_1e18_per_ohm_m_s": {"a": {"300 K": [0.033, 0.33, 3.1, 19], "600 K": [0.097, 0.31, 2.9, 17], "900 K": [0.61, 0.58, 2.6, 15]}, "b": {"300 K": [0.091, 0.91, 8.7, 65], "600 K": [0.17, 0.87, 8.3, 63], "900 K": [0.89, 1.2, 7.8, 61]}, "c": {"300 K": [0.019, 0.19, 1.7, 2.2], "600 K": [0.035, 0.16, 1.4, 2.2], "900 K": [0.16, 0.2, 1.1, 2.2]}}, "undoped_seebeck_coefficient_microvolt_per_K": {"300 K": 92, "600 K": 27, "900 K": 8}, "undoped_seebeck_coefficient_with_scattering_by_density_of_states_microvolt_per_K": {"300 K": 289, "600 K": 124, "900 K": 65}, "undoped_seebeck_coefficient_by_axis_microvolt_per_K": {"a": {"300 K": 380, "600 K": 217, "900 K": 166}, "b": {"300 K": -133, "600 K": -109, "900 K": -101}, "c": {"300 K": 65, "600 K": null, "900 K": -13}}, "undoped_conductivity_over_relaxation_time_1e18_per_ohm_m_s": {"300 K": 0.00096, "600 K": 0.095, "900 K": 0.55}, "undoped_conductivity_over_relaxation_time_by_axis_1e18_per_ohm_m_s": {"a": {"300 K": 0.0011, "600 K": 0.11, "900 K": 0.63}, "b": {"300 K": 0.0014, "600 K": 0.14, "900 K": 0.88}, "c": {"300 K": 0.00037, "600 K": 0.032, "900 K": 0.16}}, "undoped_carriers_of_each_sign_per_cm3": {"300 K": 8600000000000000.0, "600 K": 9.7e+17, "900 K": 6.6e+18}, "fermi_level_above_the_conduction_band_bottom_eV": {"300 K": [-0.07, 0.0, 0.1, 0.39], "600 K": [-0.17, -0.07, 0.08, 0.38], "900 K": [-0.2, -0.15, 0.03, 0.37]}, "conductivity_mass_in_electron_masses": {"300 K": [0.59, 0.59, 0.63, 0.99], "600 K": [0.64, 0.64, 0.67, 1.0], "900 K": [0.71, 0.71, 0.74, 1.1]}, "seebeck_mass_in_electron_masses": {"300 K": [0.71, 0.71, 0.73, 0.63], "600 K": [0.73, 0.73, 0.75, 0.65], "900 K": [0.74, 0.74, 0.75, 0.69]}, "highest_power_factor_over_relaxation_time_1e10_W_per_m_K2_s": {"300 K": 4.2, "600 K": 11, "900 K": 18}, "doping_at_that_power_factor_per_cm3": {"300 K": 5e+19, "600 K": 1e+20, "900 K": 2e+20}, "seebeck_coefficient_at_that_power_factor_microvolt_per_K": {"300 K": -130, "600 K": -140, "900 K": -153}, "gap_of_these_bands_eV": 0.37}, "ground_state": {"method": "r²SCAN+rVV10", "program": "dft", "energy_above_hull_meV_per_atom": 0, "magnetic_order": "none"}, "notes_on_the_results": {"notes": ["The undoped crystal's own electrons and holes change the coefficient by 10 μV/K or more up to 10¹⁹ per cm³ at 600 K and up to 10¹⁹ at 900 K, and the second set's often at heavier doping and lower temperature too. Those values hang on the gap, and on giving electrons and holes the same relaxation time. r²SCAN usually makes a gap too narrow. HSE06 gives these bands a gap of 0.69 eV.", "The bands have a gap of 0.37 eV, against a gap of 0.41 eV without spin–orbit coupling.", "The sums count the calculated bands' states within 1.2 eV of the band edges, with BoltzTraP2's limit on the Fermi function's argument (fd._FD_XMAX) set to 60. For the second set, our script finds the mean squared velocity at each energy in bins of 0.005 meV, on up to eight randomly shifted k-meshes.", "BoltzTraP2 interpolated the bands from 327 k-points that symmetry leaves distinct, and misses further points near the edges by about 1 meV. The crystal's lattice planes lie up to 14.5 Å apart, so each k-point near a band edge was put on a line of 16 across the zone, at right angles to those planes. As a check, the sums were repeated with lines of half as many, and with a Fourier series that is smoother from one line to the next, each time with other random shifts. That changes the given tables of Seebeck coefficients and conductivities by 5% or less, with a coefficient's size taken as at least 86 μV/K and at most 500. Any that it changes by over 5%, or doesn't give, is null, as is an axis's coefficient wherever its conductivity is. So is any mass or power factor that rests on one, or itself changes by over 10%, or whose best doping isn't settled.", "The values without an axis are for grains of all orientations side by side. It can conduct under 5% as well along c as it does at best, so the coefficient there is of little use, and a few carriers of the other sign can set it.", "The remaining notes are on the crystal's structure and ground state.", "In r²SCAN+rVV10, a gap as narrow as this crystal's is often half the real one, or less."]}, "run_times": {"this_property": ["r²SCAN single point, 2 runs (20 atoms): 16 s (20 k-points) and 39 s (84 k-points) on 4 vCPUs (AMD EPYC).", "r²SCAN single point with band energies (20 atoms, 48 k-points, bands at 81 k-points): 24 s on 16 vCPUs (AMD EPYC).", "r²SCAN single point with band energies (20 atoms, 48 k-points, bands at 4 k-points): 22 s on 4 vCPUs (AMD EPYC).", "r²SCAN+SOC single point with band energies, 3 runs (20 atoms, 42 k-points): from 53 s (bands at 24 k-points) to 3.5 min (bands at 54 k-points) on 16 vCPUs (Intel Xeon), summing to 6.0 min.", "r²SCAN+SOC single point with band energies, 2 runs (20 atoms, 42 k-points): 3.0 min (bands at 110 k-points) and 7.6 min (bands at 111 k-points) on 16 vCPUs (Intel Xeon).", "BoltzTraP2, band interpolation and Boltzmann transport, 3 runs (20 atoms, 11 bands): from 11 s (178 irreducible k-points) to 18 s (327 irreducible k-points) on 4 vCPUs (Intel Xeon), summing to 45 s.", "Together these used 4.7 vCPU-hours."]}}